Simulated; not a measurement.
{"series": "Atoms on a site of S, beside a vacancy on a site of S in the same plane of atoms, in monolayer SnS₂", "what_changes": "what is put in", "about": "These values are gathered from the members' own records, and the series may have further members that aren't given here. A pair of members is compared in the methods that have both. The methods disagree on it if two put it in opposite orders, each by more than any stated margin, and it's otherwise too close to tell if one is within that margin. Signs are counted likewise. A percentage is null where the mean size is within the margin. Agreement between methods doesn't show that they're right.", "quantities": [{"quantity": "the neutral defect's formation energy, with every element from its own phase, in eV", "methods_and_checks": ["Plane-wave DFT, of single defects or pairs in free-standing monolayers, in cells of 72 to 252 sites at Γ, with no spin–orbit coupling. Each charge's lowest shape and spin was searched for, and charged cells are corrected to a lone defect. HSE06, r²SCAN+rVV10 and rev-vdW-DF2 are relaxed on their own lattices. The screened hybrid, whose exact exchange follows the sheet's screening, is a single point on HSE06's structure. X_Y is X on a site of Y, v a vacancy, ad an adatom and i an interstitial. The levels missed their lab check, by about 15% of the gap against 12 that were measured on substrates, and ordered those no better than chance. HSE06's type of doping was right in 24 of 26 cases. No formation energy was checked against a measurement."], "members": [{"member": "v_S–v_S", "note": "At the charge 0 the same atoms were 0.8 eV lower as another defect, in HSE06, which isn't counted.", "HSE06": 3.2, "r²SCAN+rVV10": 3.62, "rev-vdW-DF2": 2.65}, {"member": "C_S–v_S", "note": "At the charge 0, r²SCAN+rVV10 has another shape or spin than HSE06, and rev-vdW-DF2 starts from that. At the charge 0 the same atoms were 0.9 eV lower as another defect, in HSE06, which isn't counted. The defect bends or strains the whole cell, so its energies depend on the cell's size, and a substrate would change them.", "HSE06": 6.14, "r²SCAN+rVV10": 6.39, "rev-vdW-DF2": 5.48}, {"member": "N_S–v_S", "HSE06": 4.25, "r²SCAN+rVV10": 4.17, "rev-vdW-DF2": 3.75}, {"member": "O_S–v_S", "HSE06": 0.52, "r²SCAN+rVV10": 0.5, "rev-vdW-DF2": 0.01}, {"member": "F_S–v_S", "note": "In rev-vdW-DF2 a carrier spreads over the cell, unlike in HSE06.", "HSE06": -0.5, "r²SCAN+rVV10": -0.51, "rev-vdW-DF2": -1.04}, {"member": "P_S–v_S", "HSE06": 3.25, "r²SCAN+rVV10": 3.49, "rev-vdW-DF2": 2.96}, {"member": "Cl_S–v_S", "note": "In rev-vdW-DF2 a carrier spreads over the cell, unlike in HSE06.", "HSE06": 1.42, "r²SCAN+rVV10": 1.36, "rev-vdW-DF2": 0.71}, {"member": "Se_S–v_S", "HSE06": 1.95, "r²SCAN+rVV10": 2.22, "rev-vdW-DF2": 1.72}, {"member": "Sn_S–v_S", "HSE06": 3.25, "r²SCAN+rVV10": 3.63, "rev-vdW-DF2": 2.42}, {"member": "Te_S–v_S", "HSE06": 2.47, "r²SCAN+rVV10": 2.77, "rev-vdW-DF2": 2.19}], "agreement": {"margin": 0.1, "all methods": {"on_each_member's_sign": {"agree": 9, "disagree": 0, "too_close_to_tell": 1}, "on_each_pair's_order": {"agree": 42, "disagree": 2, "too_close_to_tell": 1}}, "r²SCAN+rVV10 against HSE06": {"on_each_member's_sign": {"agree": 10, "disagree": 0}, "on_each_pair's_order": {"agree": 42, "disagree": 0, "too_close_to_tell": 3}, "mean_difference": 0.169, "mean_absolute_difference_as_percent_of_the_mean_size": 7.5, "mean_absolute_difference_in_changes_between_members_as_percent_of_their_mean_size": 10.1}, "rev-vdW-DF2 against HSE06": {"on_each_member's_sign": {"agree": 9, "disagree": 0, "too_close_to_tell": 1}, "on_each_pair's_order": {"agree": 42, "disagree": 0, "too_close_to_tell": 3}, "mean_difference": -0.51, "mean_absolute_difference_as_percent_of_the_mean_size": 18.9, "mean_absolute_difference_in_changes_between_members_as_percent_of_their_mean_size": 10.5}}}, {"quantity": "the (+1/0) level, in eV above the middle of each method's own gap", "methods_and_checks": ["Plane-wave DFT, of single defects or pairs in free-standing monolayers, in cells of 72 to 252 sites at Γ, with no spin–orbit coupling. Each charge's lowest shape and spin was searched for, and charged cells are corrected to a lone defect. HSE06, r²SCAN+rVV10 and rev-vdW-DF2 are relaxed on their own lattices. The screened hybrid, whose exact exchange follows the sheet's screening, is a single point on HSE06's structure. X_Y is X on a site of Y, v a vacancy, ad an adatom and i an interstitial. The levels missed their lab check, by about 15% of the gap against 12 that were measured on substrates, and ordered those no better than chance. HSE06's type of doping was right in 24 of 26 cases. No formation energy was checked against a measurement."], "members": [{"member": "v_S–v_S", "note": "HSE06's gap is 2.52 eV. In rev-vdW-DF2 a carrier spreads over the cell, unlike in HSE06. At the charge 0 the same atoms were 0.8 eV lower as another defect, in HSE06, which isn't counted.", "HSE06": 0.27, "screened hybrid": 0.31, "r²SCAN+rVV10": 0.24, "rev-vdW-DF2": 0.12}, {"member": "C_S–v_S", "note": "HSE06's gap is 2.52 eV. At the charge 0, r²SCAN+rVV10 has another shape or spin than HSE06, and rev-vdW-DF2 starts from that. At the charge 0 the same atoms were 0.9 eV lower as another defect, in HSE06, which isn't counted.", "HSE06": 0.11, "screened hybrid": 0.34, "r²SCAN+rVV10": 0.13, "rev-vdW-DF2": -0.39}, {"member": "N_S–v_S", "note": "HSE06's gap is 2.52 eV.", "HSE06": 0.5, "screened hybrid": 0.44, "r²SCAN+rVV10": 0.34, "rev-vdW-DF2": 0.29}, {"member": "O_S–v_S", "note": "HSE06's gap is 2.52 eV.", "HSE06": 0.01, "screened hybrid": 0.03, "r²SCAN+rVV10": -0.04, "rev-vdW-DF2": -0.17}, {"member": "F_S–v_S", "note": "HSE06's gap is 2.52 eV. In rev-vdW-DF2 a carrier spreads over the cell, unlike in HSE06.", "HSE06": 0.67, "screened hybrid": 0.62, "r²SCAN+rVV10": 0.52, "rev-vdW-DF2": 0.4}, {"member": "P_S–v_S", "note": "HSE06's gap is 2.52 eV.", "HSE06": 0.47, "screened hybrid": 0.41, "r²SCAN+rVV10": 0.32, "rev-vdW-DF2": 0.27}, {"member": "Cl_S–v_S", "note": "HSE06's gap is 2.52 eV. In rev-vdW-DF2 a carrier spreads over the cell, unlike in HSE06.", "HSE06": 0.68, "screened hybrid": 0.63, "r²SCAN+rVV10": 0.53, "rev-vdW-DF2": 0.38}, {"member": "Se_S–v_S", "note": "HSE06's gap is 2.52 eV.", "HSE06": 0.07, "screened hybrid": 0.1, "r²SCAN+rVV10": 0.03, "rev-vdW-DF2": -0.09}, {"member": "Sn_S–v_S", "note": "HSE06's gap is 2.52 eV.", "HSE06": 0.24, "screened hybrid": 0.27, "r²SCAN+rVV10": 0.21, "rev-vdW-DF2": 0.11}, {"member": "Te_S–v_S", "note": "HSE06's gap is 2.52 eV.", "HSE06": 0.1, "screened hybrid": 0.12, "r²SCAN+rVV10": 0.03, "rev-vdW-DF2": -0.08}], "agreement": {"margin": 0.1, "all methods": {"on_each_member's_sign": {"agree": 6, "disagree": 1, "too_close_to_tell": 3}, "on_each_pair's_order": {"agree": 29, "disagree": 3, "too_close_to_tell": 13}}, "screened hybrid against HSE06": {"on_each_member's_sign": {"agree": 7, "disagree": 0, "too_close_to_tell": 3}, "on_each_pair's_order": {"agree": 31, "disagree": 0, "too_close_to_tell": 14}, "mean_difference": 0.015, "mean_absolute_difference_as_percent_of_the_mean_size": 18.9, "mean_absolute_difference_in_changes_between_members_as_percent_of_their_mean_size": 29.6}, "r²SCAN+rVV10 against HSE06": {"on_each_member's_sign": {"agree": 7, "disagree": 0, "too_close_to_tell": 3}, "on_each_pair's_order": {"agree": 33, "disagree": 0, "too_close_to_tell": 12}, "mean_difference": -0.081, "mean_absolute_difference_as_percent_of_the_mean_size": 27.2, "mean_absolute_difference_in_changes_between_members_as_percent_of_their_mean_size": 25.6}, "rev-vdW-DF2 against HSE06": {"on_each_member's_sign": {"agree": 6, "disagree": 1, "too_close_to_tell": 3}, "on_each_pair's_order": {"agree": 35, "disagree": 0, "too_close_to_tell": 10}, "mean_difference": -0.228, "mean_absolute_difference_as_percent_of_the_mean_size": 73.1, "mean_absolute_difference_in_changes_between_members_as_percent_of_their_mean_size": 37.8}}}, {"quantity": "the (0/-1) level, in eV above the middle of each method's own gap", "methods_and_checks": ["Plane-wave DFT, of single defects or pairs in free-standing monolayers, in cells of 72 to 252 sites at Γ, with no spin–orbit coupling. Each charge's lowest shape and spin was searched for, and charged cells are corrected to a lone defect. HSE06, r²SCAN+rVV10 and rev-vdW-DF2 are relaxed on their own lattices. The screened hybrid, whose exact exchange follows the sheet's screening, is a single point on HSE06's structure. X_Y is X on a site of Y, v a vacancy, ad an adatom and i an interstitial. The levels missed their lab check, by about 15% of the gap against 12 that were measured on substrates, and ordered those no better than chance. HSE06's type of doping was right in 24 of 26 cases. No formation energy was checked against a measurement."], "members": [{"member": "v_S–v_S", "note": "HSE06's gap is 2.52 eV. At the charge 0 the same atoms were 0.8 eV lower as another defect, in HSE06, which isn't counted.", "HSE06": 1.29, "screened hybrid": 1.25, "r²SCAN+rVV10": 1.13, "rev-vdW-DF2": 1.03}, {"member": "C_S–v_S", "note": "HSE06's gap is 2.52 eV. At the charge 0, r²SCAN+rVV10 has another shape or spin than HSE06, and rev-vdW-DF2 starts from that. At the charge 0 the same atoms were 0.9 eV lower as another defect, in HSE06, which isn't counted.", "HSE06": 1.1, "screened hybrid": 0.85, "r²SCAN+rVV10": 0.91, "rev-vdW-DF2": 1.26}, {"member": "N_S–v_S", "note": "HSE06's gap is 2.52 eV.", "HSE06": 0.75, "screened hybrid": 0.78, "r²SCAN+rVV10": 0.72, "rev-vdW-DF2": 0.59}, {"member": "O_S–v_S", "note": "HSE06's gap is 2.52 eV.", "HSE06": 1.4, "screened hybrid": 1.37, "r²SCAN+rVV10": 1.25}, {"member": "F_S–v_S", "note": "HSE06's gap is 2.52 eV. In rev-vdW-DF2 a carrier spreads over the cell, unlike in HSE06.", "HSE06": 0.95, "screened hybrid": 1.0, "r²SCAN+rVV10": 0.94, "rev-vdW-DF2": 0.81}, {"member": "P_S–v_S", "note": "HSE06's gap is 2.52 eV.", "HSE06": 0.73, "screened hybrid": 0.76, "r²SCAN+rVV10": 0.71, "rev-vdW-DF2": 0.58}, {"member": "Cl_S–v_S", "note": "HSE06's gap is 2.52 eV. In rev-vdW-DF2 a carrier spreads over the cell, unlike in HSE06.", "HSE06": 0.99, "screened hybrid": 1.04, "r²SCAN+rVV10": 0.97, "rev-vdW-DF2": 0.85}, {"member": "Se_S–v_S", "note": "HSE06's gap is 2.52 eV.", "HSE06": 1.35, "screened hybrid": 1.33, "r²SCAN+rVV10": 1.19}, {"member": "Sn_S–v_S", "note": "HSE06's gap is 2.52 eV.", "HSE06": 1.2, "screened hybrid": 1.16, "r²SCAN+rVV10": 1.07, "rev-vdW-DF2": 1.0}, {"member": "Te_S–v_S", "note": "HSE06's gap is 2.52 eV.", "HSE06": 1.3, "screened hybrid": 1.29, "r²SCAN+rVV10": 1.14, "rev-vdW-DF2": 0.97}], "agreement": {"margin": 0.1, "all methods": {"on_each_member's_sign": {"agree": 10, "disagree": 0}, "on_each_pair's_order": {"agree": 28, "disagree": 5, "too_close_to_tell": 12}}, "screened hybrid against HSE06": {"on_each_member's_sign": {"agree": 10, "disagree": 0}, "on_each_pair's_order": {"agree": 31, "disagree": 2, "too_close_to_tell": 12}, "mean_difference": -0.023, "mean_absolute_difference_as_percent_of_the_mean_size": 5.0, "mean_absolute_difference_in_changes_between_members_as_percent_of_their_mean_size": 29.8}, "r²SCAN+rVV10 against HSE06": {"on_each_member's_sign": {"agree": 10, "disagree": 0}, "on_each_pair's_order": {"agree": 32, "disagree": 0, "too_close_to_tell": 13}, "mean_difference": -0.103, "mean_absolute_difference_as_percent_of_the_mean_size": 9.3, "mean_absolute_difference_in_changes_between_members_as_percent_of_their_mean_size": 28.6}, "rev-vdW-DF2 against HSE06": {"on_each_member's_sign": {"agree": 8, "disagree": 0}, "on_each_pair's_order": {"agree": 20, "disagree": 2, "too_close_to_tell": 6}, "mean_difference": -0.153, "mean_absolute_difference_as_percent_of_the_mean_size": 18.5, "mean_absolute_difference_in_changes_between_members_as_percent_of_their_mean_size": 55.9}}}]}